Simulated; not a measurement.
{"formula": "ZrTaFe", "space_group": "Imma", "property": "magnetic ground state among collinear orders", "method": {"name": "r²SCAN", "program": "dft", "known_error": "On metals of V to Ni other than oxides and halides in our tests, it told rightly whether a magnet has a net moment or is an antiferromagnet in 82 of 96, made strong magnets' net moments 14% too large on average, and gave moments to 13 of 22 that have no magnetic order. Its competing phases and elements may have used any of our builds. Put on one zero, their energies agreed within 0.13 meV per atom in nine of ten, but about one magnetic run in fifty ended in another state."}, "notes": ["The moments are spins alone, and a site's is that within a sphere whose radius is about 0.4 of its atom's shortest bond.", "The values with spin–orbit coupling rest on a further run, with no atom moved and the spins started along c. All the others leave it out.", "r²SCAN puts the magnetic metals Cr, Fe and Co too low in energy beside many of their compounds, so one that has been made can seem unstable, most of all where that element is among its competing phases.", "Plain r²SCAN's moments in the antiferromagnetic metals that we tested were about right where the measured ones are large, but 1 to 2 μB too high where those are about 2 μB or less. Plain r²SCAN also gives moments, small or large, to many metals that have no magnetic order."], "caution": "Some of these results are doubtful; see the notes after them.", "structure": {"cell": {"a": 5.249, "b": 5.444, "c": 7.309}, "sites": [["Zr", "4e", 0, 0.25, 0.6203], ["Ta", "4a", 0, 0, 0], ["Fe", "4c", 0.25, 0.25, 0.25]], "relaxed_in": "r²SCAN", "starting_structure": "a calculated one from the Open Quantum Materials Database"}, "values": {"magnetic_order": "antiferromagnetic", "kind_of_order_is_decided_in_this_method": true, "net_moment_μB_per_formula_unit": 0.0, "site_moments_μB": {"Zr": [0.1, -0.1], "Fe": [2.13, -2.13]}, "with_spin_orbit": {"sizes_of_spin_moments_μB": {"Fe": 2.12}}, "without_it_on_the_same_k_points": {"sizes_of_spin_moments_μB": {"Fe": 2.13}}, "list_of_orders": [{"order": "the ground state's order (spins opposed in none of the Fe–Fe pairs at 2.62 Å, all at 4.55 Å and none at 7.24 Å)", "energy_meV_per_magnetic_atom": -59}, {"order": "spins opposed in none of the Fe–Fe pairs at 2.62 Å, 3/4 at 4.55 Å and half at 7.24 Å", "energy_meV_per_magnetic_atom": -45}, {"order": "spins opposed in none of the Fe–Fe pairs at 2.62 Å, half at 4.55 Å and all at 7.24 Å", "energy_meV_per_magnetic_atom": -34}, {"order": "spins opposed in none of the Fe–Fe pairs at 2.62 Å, half at 4.55 Å and none at 7.24 Å", "energy_meV_per_magnetic_atom": -11.2}, {"order": "parallel spins", "energy_meV_per_magnetic_atom": 0}, {"order": "spins opposed in all of the Fe–Fe pairs at 2.62 Å, none at 4.55 Å and none at 7.24 Å", "energy_meV_per_magnetic_atom": 94}]}, "ground_state": {"method": "r²SCAN", "program": "dft", "energy_above_hull_meV_per_atom": 44}, "notes_on_the_results": {"notes": ["By their coarse meshes of k-points, the list's energies can be several meV off.", "Spins are parallel out to 2.62 Å, and opposed in all of the Fe–Fe pairs at 4.56 Å and in 4/5 at 5.26 Å. The spins form alternating (001) layers, 3.7 Å apart.", "This is the lowest state found from 17 collinear starts. The list's distances and energies, per Fe, are from rougher runs with fewer k-points, on the structure relaxed from parallel spins. With the two compared states relaxed and with the full k-points, this state lies 65 meV per Fe below parallel spins. The list leaves out further states, from +42 up."]}}